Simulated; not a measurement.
{"formula": "NaVSe2F2", "space_group": "P2_1", "property": "magnetic ground state among collinear orders", "method": {"name": "r²SCAN", "program": "dft", "known_error": "On oxides and halides that come out as metals without a U in our tests, it told rightly whether a magnet has a net moment or is an antiferromagnet in 25 of 44, and gave moments to 32 of 38 that have no magnetic order. Its competing phases and elements may have used any of our builds. Put on one zero, their energies agreed within 0.13 meV per atom in nine of ten, but about one magnetic run in fifty ended in another state."}, "notes": ["The moments are spins alone, and a site's is that within a sphere whose radius is about 0.4 of its atom's shortest bond.", "A label such as Se1 counts that element's sites, in the structure's order.", "Plain r²SCAN's moments in the antiferromagnetic metals that we tested were about right where the measured ones are large, but 1 to 2 μB too high where those are about 2 μB or less. Plain r²SCAN also gives moments, small or large, to many metals that have no magnetic order.", "Without a U, r²SCAN can turn an insulating oxide or halide with moments into a metal."], "caution": "Some of these results are doubtful; see the notes after them.", "values": {"magnetic_order": "antiferromagnetic", "kind_of_order_is_decided_in_this_method": true, "net_moment_μB_per_formula_unit": 0.0, "site_moments_μB": {"V": [1.01, -1.01], "Se1": [0.08, -0.08], "Se2": [0.04, -0.04]}, "list_of_orders": [{"order": "the ground state's order (spins opposed in none of the V–V pairs at 3.76 Å, none at 4.94 Å, half at 6.28 Å, none at 6.46 Å and all at 6.49 Å)", "energy_meV_per_magnetic_atom": -3.0}, {"order": "parallel spins", "energy_meV_per_magnetic_atom": 0}, {"order": "spins opposed in none of the V–V pairs at 3.76 Å, none at 4.94 Å, half at 6.28 Å, all at 6.46 Å and all at 6.49 Å", "energy_meV_per_magnetic_atom": 0.0}, {"order": "spins opposed in none of the V–V pairs at 3.76 Å, none at 4.94 Å, all at 6.28 Å, all at 6.46 Å and none at 6.49 Å", "energy_meV_per_magnetic_atom": 0.6}, {"order": "spins opposed in half of the V–V pairs at 3.76 Å, all at 4.94 Å, 3/4 at 6.28 Å, half at 6.46 Å and half at 6.49 Å", "energy_meV_per_magnetic_atom": 47}]}, "structure": {"cell": {"a": 6.287, "b": 4.91, "c": 8.627, "beta": 116.86}, "sites": [["Na", "2a", 0.028, 0, 0.1801], ["V", "2a", 0.4679, 0.8316, 0.8257], ["Se", "2a", 0.4798, 0.3305, 0.8657], ["Se", "2a", 0.4317, 0.8242, 0.512], ["F", "2a", 0.145, 0.8281, 0.7323], ["F", "2a", 0.1967, 0.3305, 0.0897]], "relaxed_in": "r²SCAN", "starting_structure": "a calculated one from the Open Quantum Materials Database"}, "ground_state": {"method": "r²SCAN", "program": "dft", "energy_above_hull_meV_per_atom": 195}, "notes_on_the_results": {"notes": ["By their coarse meshes of k-points, the list's energies can be several meV off.", "The crystal's relaxation moved far from the starting structure.", "Spins are parallel out to 6.29 Å, and opposed in all of the V–V pairs at 6.31 Å and in none at 6.45 Å. The spins form (001) layers 2.7 to 5.0 Å apart, two up and two down. The pairs that Se bridges at over 140° are V–Se–V at 4.91 Å (165°), all parallel.", "This is the lowest state found from 17 collinear starts. The list's distances and energies, per V, are from rougher runs with fewer k-points, on the structure relaxed from parallel spins. With the two compared states relaxed and with the full k-points, this state lies 4.6 meV per V below parallel spins. The list leaves out further states, from +24 up."]}}